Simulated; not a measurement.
{"step": "RhF* → Rh* + F*", "covered_by": "N*, 6 in the cell, or 6.0 a nm²", "face": "Rh(111)", "about": "Part of a network of reactions for the thermal atomic layer deposition of Rh on itself. The slab was cut from the crystal at rev-vdW-DF2's lattice (a = 3.811 Å), and is 6.6 Å thick, with its lowest 50% of atoms held. In rev-vdW-DF2's tests of this slab with Cl, CO and an adatom, a finer k-mesh than the energies' moved an energy of adsorption by up to 0.01 eV (0.6%), a wider cell (where the site was the same) by 0.04 eV (2.1%), and more held layers by 0.06 eV (3.0%), where the percentages are of those energies' mean size. The clean slab has no moment in rev-vdW-DF2, but r²SCAN+rVV10 has a magnetic state that is 3 meV an atom lower, which isn't used.", "method": "Plane-wave PAW DFT in our DFT code. rev-vdW-DF2 made the structures and vibrations, from starts that learned potentials proposed, and r²SCAN+rVV10, optB88-vdW and RPBE are single points on those structures. optB88-vdW is close kin to rev-vdW-DF2, so their agreement shows little. RPBE has no dispersion, so it binds large fragments too weakly, to the slab and to each other. A star marks what is adsorbed. Energies are electronic, with no zero-point energy unless they say so. PET-MAD ran with D3 dispersion. The slab is Rh64, with its lowest 32 atoms held, in a cell of 1.01 nm² by 25 Å, with a dipole correction. Its k-mesh is 2×2 shifted for structures and 3×3 shifted for energies, which are extrapolated from a Gaussian smearing of 0.2 eV. Each energy had a search for lower electronic states. rev-vdW-DF2's also tested for a magnet, and the other methods have spin only where it found one. In a bond or a structure the slab's atoms are marked (s) and the layer's (l), and z is from the slab's highest atom under the layer alone. Atoms count as bonded within 1.22 times the sum of their covalent radii plus 0.1 Å, and hollows of different stacking aren't told apart. Wavenumbers are with the slab held still, so by the reduced mass the stretch of a bond to one of its atoms is too low, by up to about half where that atom is much the lighter. The layer is held still too, so the stretch of a heavy atom's bond to one of its light atoms can be several times too low. The layer's copies are spectators, and whatever the equation names is added to them. Every structure has that same count, which stay whole on the slab but are arranged anew, and its energy is taken against the layer alone, as its own search arranged it, which needn't be the lowest way. What is added can squeeze the spectators into the rest of a small cell, which can cost more than on a wide face at this coverage. Only a metal atom that is added, bare or in a complex, may bond to spectators, and not if one of its ligands is their like. Any other bond to one counts as another species, and so as another step. Whether such a layer would form, or last at a process's temperature, isn't tested here. Each reactant and product is at its lowest found, in a cell of its own with the whole layer.", "the_layer_alone_in_rev-vdW-DF2": {"copies_by_their_bonds": {"N to 3 Rh": 6}}, "search": "The learned potential PET-MAD began 18 scans and 40 guesses with the bonds half made, tried tops in 64 further arrangements of the spectators, and refined the lowest. DFT tried 2 of its lowest paths, and a lower one may exist. Moves between sites, of the spectators too, are taken to be faster than the step.", "known_errors": ["Against 15 barriers of small molecules on Ru, Rh, Ir and NiAl, derived from measurements (three are those of functionals that match molecular beams, one of them RPBE), the mean absolute error was 0.41 eV (46% of the mean size) in rev-vdW-DF2, 0.50 (55%) in r²SCAN+rVV10, 0.35 (39%) in optB88-vdW and 0.16 (18%) in RPBE. On average rev-vdW-DF2 put the 7 from the gas 0.56 eV (77%) too low, the 5 splittings on the surface 0.29 eV (31%) too low and the 3 recombinations 0.28 eV (22%) too high. In rev-vdW-DF2, 29 differences between them of over 0.2 eV (0.87 on average) were 58% off, and 86% had the right sign. So rev-vdW-DF2 missed our pass mark (0.2 eV and 25%, with differences under 50% off and 85% right in sign). RPBE met it. Trends between faces are barely tested. No measured case had a halogen, a precursor or a large ligand, or was on Mo or a silicide.", "In all 26 whole reactions that were checked against tabulated enthalpies (of metal halides, carbonyls and RuO₄), all four methods put the way from the gaseous precursor to the film too far uphill, by a mean 1.6 to 1.9 eV a molecule (47% to 57% of the mean size). Their spread doesn't show this error, and how it's shared among the steps is unknown.", "That check is of clean faces. Among spectators only two values were checked, water's binding among O on Ru and CO's barrier to burning among O on Rh (with 0.44 of a layer, against the measured 0.5), and the mean absolute error was 0.18 eV (20% of the mean size) in rev-vdW-DF2, 0.33 (37%) in r²SCAN+rVV10, 0.18 (21%) in optB88-vdW and 0.27 (30%) in RPBE. These are too few for a pass.", "A lower arrangement may exist. A fragment that is no step's reactant has seldom had such a start.", "Of 161 random states and tops on covered faces, a search twice as long from another seed found one lower by over 0.1 eV for 29 (18%), by 1.12 eV at most, and only a higher one for 25. It found one for 1 of the 2 that had none.", "In 14 random cases with no spin in the narrower cells, VASP's r²SCAN+rVV10 gave the saddles' heights over their two ends within 0.008 eV of this program's on average (1.0% of their mean size), and 0.04 eV at worst."], "outcome": "The top is a saddle that was converged on DFT's forces, with a negative curvature along its mode. DFT relaxations from its two sides gave the structures before and after it. Those could stop at 0.05 eV/Å, so either may be a shelf and no true minimum.", "top_above_the_reactants_eV": {"covered": {"rev-vdW-DF2": 0.81, "r²SCAN+rVV10": 0.73, "optB88-vdW": 0.77, "RPBE": 1.01, "range": "0.28 eV, 34% of their mean size (0.08 eV without RPBE)"}, "clean": {"rev-vdW-DF2": 0.75, "r²SCAN+rVV10": 0.7, "optB88-vdW": 0.69, "RPBE": 0.83}}, "top_above_the_products_eV": {"covered": {"rev-vdW-DF2": 0.42, "r²SCAN+rVV10": 0.45, "optB88-vdW": 0.38, "RPBE": 0.44, "range": "0.07 eV, 17% of their mean size (0.07 eV without RPBE)"}, "clean": {"rev-vdW-DF2": 0.11, "r²SCAN+rVV10": 0.17, "optB88-vdW": 0.09, "RPBE": 0.02}}, "reaction_energy_eV": {"covered": {"rev-vdW-DF2": 0.39, "r²SCAN+rVV10": 0.29, "optB88-vdW": 0.38, "RPBE": 0.56, "range": "0.27 eV, 67% of their mean size (0.10 eV without RPBE)", "signs": "agree"}, "clean": {"rev-vdW-DF2": 0.64, "r²SCAN+rVV10": 0.53, "optB88-vdW": 0.6, "RPBE": 0.81}}, "rise_of_the_top_from_the_clean_face_eV": {"rev-vdW-DF2": 0.07, "r²SCAN+rVV10": 0.11, "optB88-vdW": 0.08, "RPBE": 0.22, "range": "0.15 eV, 125% of their mean size (0.04 eV without RPBE)", "signs": "agree"}, "rates": {"about": "By transition-state theory, at kT/h over the highest in free energy of the top and the two sides, with no tunnelling, diffusion or count of equivalent paths. Where two fragments meet, a constant is per site, and is to be multiplied by both coverages. The adsorbate's atoms vibrate harmonically on a rigid slab, with imaginary modes and those under 50 cm⁻¹ raised to that, which understates the entropy of what is loosely bound. They leave out the layer's own vibrations and the entropy of its arrangements.", "°C": [200, 300, 400], "forward": {"rev-vdW-DF2_zero_point_change_to_the_top_eV": -0.02, "rev-vdW-DF2_prefactor_over_the_top_at_300_°C_per_s": "1.8e+12", "log10_rate_constant_per_s": {"rev-vdW-DF2": [3.8, 5.3, 6.3], "r²SCAN+rVV10": [4.6, 6.0, 6.9], "optB88-vdW": [4.3, 5.7, 6.7], "RPBE": [1.7, 3.6, 4.9], "range": [2.9, 2.4, 2.0], "range_without_RPBE": [0.8, 0.7, 0.6]}}, "backward": {"rev-vdW-DF2_zero_point_change_to_the_top_eV": -0.02, "rev-vdW-DF2_prefactor_over_the_top_at_300_°C_per_s": "3.0e+12", "log10_rate_constant_per_s": {"rev-vdW-DF2": [8.1, 8.9, 9.4], "r²SCAN+rVV10": [7.9, 8.7, 9.3], "optB88-vdW": [8.5, 9.2, 9.7], "RPBE": [7.9, 8.7, 9.3], "range": [0.6, 0.5, 0.4], "range_without_RPBE": [0.6, 0.5, 0.4]}}}, "in_rev-vdW-DF2": {"apart": {"RhF*": "Rh to 3 Rh; Rh to a spectator's N (×2)", "Rh*": "Rh to 3 Rh; Rh to a spectator's N (×2)", "F*": "F to 1 Rh"}, "along_the_path": {"before": {"eV_against_the_top_on_the_structures_mesh": -0.8, "parting_Rh1–F2_Å": 1.9, "bonded": "Rh to 2 Rh; Rh to a spectator's N (×2)"}, "top": {"eV_against_the_top_on_the_structures_mesh": 0.0, "parting_Rh1–F2_Å": 2.83, "bonded": "Rh to 3 Rh; F to 1 Rh; Rh to a spectator's N (×2)"}, "after": {"eV_against_the_top_on_the_structures_mesh": -0.07, "parting_Rh1–F2_Å": 3.39, "bonded": "Rh to 4 Rh; F to 2 Rh; Rh to a spectator's N (×2)"}}, "at_the_top": {"bonds_to_the_slab_Å": {"Rh1–Rh(s)": [2.58, 2.63, 3.03], "F2–Rh(s)": [2.07]}, "bader_charge_e": 0.0, "bader_charges_e": {"Rh1": 0.62, "F2": -0.62}, "work_function_eV": {"the_layer_alone": 6.04, "with_it": 5.73}, "wavenumbers_cm-1": "38i 71 126 172 202 349", "to_the_nearest_spectators_Å": ["Rh1–N(l) 1.94", "Rh1–N(l) 1.97", "F2–N(l) 2.78"], "structure_Å": "Rh1 0.00 0.00 1.89; F2 2.53 -1.26 1.75; Rh(s) 1.31 0.17 -0.33; Rh(s) -0.11 -2.19 -0.21; Rh(s) -1.51 0.20 -0.26; Rh(s) 2.60 -2.15 -0.11; N(l) -1.23 -1.23 1.04; N(l) 0.99 1.50 1.08; N(l) 2.60 -3.88 0.82"}}, "run_times": ["a search for a fragment's layers with the learned potential PET-MAD (84 atoms): 974 s on 16 vCPUs (AMD EPYC).", "anneals by molecular dynamics, and relaxations with a learned potential, and not DFT (70 atoms): 98 s on one shared H100.", "relaxations with a learned potential, and not DFT (70 atoms): 1 s on one shared H100.", "rev-vdW-DF2 relaxation of a slab in our DFT code, 4 runs (70 atoms): 39 to 55 s each on 16 vCPUs (AMD EPYC).", "rev-vdW-DF2 single point on a slab in our DFT code, with a search for lower electronic states, 4 runs (70 to 72 atoms): 27 to 289 s each on 16 vCPUs (AMD EPYC).", "a search for a fragment's poses with the learned potential PET-MAD (66 atoms): 134 s on 16 vCPUs (AMD EPYC).", "a search for a step's saddles with the learned potential PET-MAD, 2 runs (66 to 72 atoms): 620 to 1,335 s each on 16 vCPUs (AMD EPYC).", "a search for a fragment's poses among spectators with the learned potential PET-MAD (72 atoms): 124 s on 16 vCPUs (AMD EPYC).", "rev-vdW-DF2 search for a saddle and its ends in our DFT code, with the learned potential PET-MAD choosing the steps (72 atoms): 2,096 s on 16 vCPUs (AMD EPYC).", "r²SCAN+rVV10 single point on a slab in our DFT code, with a search for lower electronic states, 2 runs (70 to 72 atoms): 489 to 507 s each on 16 vCPUs (Intel Xeon).", "optB88-vdW single point on a slab in our DFT code, with a search for lower electronic states, 2 runs (70 to 72 atoms): 38 to 40 s each on 16 vCPUs (AMD EPYC).", "RPBE single point on a slab in our DFT code, with a search for lower electronic states, 2 runs (70 to 72 atoms): 114 to 140 s each on 16 vCPUs (Intel Xeon).", "rev-vdW-DF2 force constants of an adsorbate by finite differences in our DFT code (72 atoms): 315 s on 16 vCPUs (AMD EPYC)."]}